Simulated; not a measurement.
{"formula": "Ag2SnSe2S", "space_group": "Cmc2_1", "property": "Raman spectrum", "method": {"name": "harmonic modes at Γ, from force constants by displacements in r²SCAN+rVV10, and Born charges and Raman tensors by perturbation theory in r²SCAN, with Placzek's formula for a powder's areas at 532 nm and 300 K, off resonance", "program": "The DFT code, with our own scripts for the modes, their symmetries and their areas", "known_error": "In our tests on 40 insulators, half of 110 measured Raman lines were met within 1.4%, and nine in ten within 7%."}, "notes": ["Strongest means of largest area. Widths aren't calculated, and a narrow line may stand taller.", "Only a few kinds of bond are examined in naming a mode's motion, so it may also stretch others.", "Stability away from Γ wasn't calculated.", "The values leave out spin–orbit coupling.", "The remaining notes are on the crystal's structure and ground state.", "r²SCAN+rVV10 puts Cu's and Ag's filled d levels too high, so such a compound's gap is typically 0.6 to 1.1 eV too narrow, and can close."], "caution": "Some of these results are doubtful; see the notes after them.", "structure": {"cell": {"a": 12.493, "b": 7.324, "c": 6.826}, "sites": [["Ag", "8b", 0.1465, 0.1598, 0], ["Sn", "4a", 0, 0.3315, 0.4779], ["Se", "8b", 0.1699, 0.178, 0.3801], ["S", "4a", 0, 0.3517, 0.8466]], "relaxed_in": "r²SCAN+rVV10", "starting_structure": "a calculated one from the Alexandria database"}, "values": {"lines_allowed_by_symmetry": 33, "strongest_line_cm-1": null, "strongest_line_percent_of_area": null, "strongest_line_efficiency_1e-9_per_cm_per_sr": null, "total_efficiency_1e-9_per_cm_per_sr": null, "lines": [{"frequency_cm-1": 22, "symmetry": "A2", "area_percent_of_strongest": null, "kinetic_energy_and_motion": "Ag 73%, Se 21%"}, {"frequency_cm-1": 25, "symmetry": "A1", "area_percent_of_strongest": null, "kinetic_energy_and_motion": "Ag 65%, Se 27%"}, {"frequency_cm-1": 31, "symmetry": "B1", "area_percent_of_strongest": null, "kinetic_energy_and_motion": "Ag 72%, Se 28%"}, {"frequency_cm-1": 36, "symmetry": "A2", "area_percent_of_strongest": null, "kinetic_energy_and_motion": "Ag 73%, Se 17%"}, {"frequency_cm-1": 36, "symmetry": "B2", "area_percent_of_strongest": null, "kinetic_energy_and_motion": "Ag 76%"}, {"frequency_cm-1": 40, "symmetry": "A1", "area_percent_of_strongest": null, "kinetic_energy_and_motion": "Ag 72%, Sn 17%"}, {"frequency_cm-1": 52, "symmetry": "B1", "area_percent_of_strongest": null, "kinetic_energy_and_motion": "Ag 57%, Se 21%, Sn 19%"}, {"frequency_cm-1": 53, "symmetry": "A2", "area_percent_of_strongest": null, "kinetic_energy_and_motion": "Ag 35%, Se 33%, Sn 32%"}, {"frequency_cm-1": 57, "symmetry": "B2", "area_percent_of_strongest": null, "kinetic_energy_and_motion": "Ag 56%, Sn 24%, Se 17%"}, {"frequency_cm-1": 71, "symmetry": "A1", "area_percent_of_strongest": null, "kinetic_energy_and_motion": "Sn 66%, Ag 22%"}, {"frequency_cm-1": 83, "symmetry": "B1", "area_percent_of_strongest": null, "kinetic_energy_and_motion": "Ag 81%"}, {"frequency_cm-1": 92, "symmetry": "A2", "area_percent_of_strongest": null, "kinetic_energy_and_motion": "Ag 66%, Se 21%"}, {"frequency_cm-1": 97, "symmetry": "B2", "area_percent_of_strongest": null, "kinetic_energy_and_motion": "Ag 67%, Sn 22%"}, {"frequency_cm-1": 116, "symmetry": "A1", "area_percent_of_strongest": null, "kinetic_energy_and_motion": "Ag 45%, Sn 39%, Se 15%"}, {"frequency_cm-1": 132, "symmetry": "B2", "area_percent_of_strongest": null, "kinetic_energy_and_motion": "Sn 72%"}, {"frequency_cm-1": 143, "symmetry": "B1", "area_percent_of_strongest": null, "kinetic_energy_and_motion": "Se 87%"}, {"frequency_cm-1": 146, "symmetry": "A1", "area_percent_of_strongest": null, "kinetic_energy_and_motion": "Se 67%, Ag 29%"}, {"frequency_cm-1": 146, "symmetry": "A2", "area_percent_of_strongest": null, "kinetic_energy_and_motion": "Se 81%"}, {"frequency_cm-1": 146, "symmetry": "B2", "area_percent_of_strongest": null, "kinetic_energy_and_motion": "Se 71%, Ag 24%"}, {"frequency_cm-1": 152, "symmetry": "A2", "area_percent_of_strongest": null, "kinetic_energy_and_motion": "Se 69%, Ag 28%"}, {"frequency_cm-1": 156, "symmetry": "A1", "area_percent_of_strongest": null, "kinetic_energy_and_motion": "Se 74%, Ag 23%"}, {"frequency_cm-1": 162, "symmetry": "B1", "area_percent_of_strongest": null, "kinetic_energy_and_motion": "Se 70%, Ag 29%"}, {"frequency_cm-1": 165, "symmetry": "B2", "area_percent_of_strongest": null, "kinetic_energy_and_motion": "Se 79%, Ag 21%"}, {"frequency_cm-1": 197, "symmetry": "B1", "area_percent_of_strongest": null, "kinetic_energy_and_motion": "S 81%"}, {"frequency_cm-1": 199, "symmetry": "A2", "area_percent_of_strongest": null, "kinetic_energy_and_motion": "S 79%"}, {"frequency_cm-1": 219, "symmetry": "B2", "area_percent_of_strongest": null, "kinetic_energy_and_motion": "Se 78%, Sn 20%; stretches Sn–Se"}, {"frequency_cm-1": 223, "symmetry": "A1", "area_percent_of_strongest": null, "kinetic_energy_and_motion": "Se 68%, S 17%; stretches Sn–Se"}, {"frequency_cm-1": 257, "symmetry": "A2", "area_percent_of_strongest": null, "kinetic_energy_and_motion": "Se 52%, Sn 47%; stretches Sn–Se"}, {"frequency_cm-1": 258, "symmetry": "B1", "area_percent_of_strongest": null, "kinetic_energy_and_motion": "Se 53%, Sn 45%; stretches Sn–Se"}, {"frequency_cm-1": 266, "symmetry": "A1", "area_percent_of_strongest": null, "kinetic_energy_and_motion": "S 73%, Sn 18%; stretches Sn–S"}, {"frequency_cm-1": 281, "symmetry": "B2", "area_percent_of_strongest": null, "kinetic_energy_and_motion": "S 86%; stretches Sn–S"}, {"frequency_cm-1": 299, "symmetry": "A1", "area_percent_of_strongest": null, "kinetic_energy_and_motion": "S 87%; stretches Sn–S"}, {"frequency_cm-1": 304, "symmetry": "B2", "area_percent_of_strongest": null, "kinetic_energy_and_motion": "S 87%; stretches Sn–S"}], "optical_modes_by_where_symmetry_allows_them": {"Raman": "8A2", "Raman and infrared": "9A1 + 7B1 + 9B2"}, "mean_electronic_permittivity": 9.41}, "ground_state": {"method": "r²SCAN+rVV10", "program": "dft", "energy_above_hull_meV_per_atom": 39, "magnetic_order": "none"}, "notes_on_the_results": {"notes": ["In r²SCAN+rVV10 the crystal has almost no gap, so any laser would be in resonance.", "In r²SCAN+rVV10 the least direct gap is only 0.32 eV, under our limit of 0.7 eV, below which a response of third order depends strongly on the gap, and may not be converged. So the lines' areas are unsettled, and nothing that rests on them counts as a value.", "Its lines under 50 cm⁻¹ aren't counted among the strongest, in the shares or in the efficiencies. They lie close to the laser's own line, and their areas go nearly as the inverse square of an unsure frequency. As calculated, and in percent of the strongest line above 50 cm⁻¹, those areas are 2 at 22, 10 at 25, 2 at 31, 1 at 36, 6 at 36 and 13 at 40 cm⁻¹.", "By the unsettled areas, the line of largest area above 50 cm⁻¹, at 223 cm⁻¹ and of symmetry A1, has an efficiency of 92003 × 10⁻⁹ per cm and steradian, and 65% of the area of all the transverse lines above 50 cm⁻¹. Together, they have 141364 × 10⁻⁹ per cm and steradian.", "In the vibration at 223 cm⁻¹, with the largest move of an atom taken as 0.1 Å, the first-order changes of length include +0.01 to +0.04 Å for Sn–S (2.49 to 2.52 Å long, and changing most at 2.52), +0.11 Å for Sn–Se (2.49 Å long), −0.08 Å for Ag–S (2.53 Å long) and −0.04 to −0.01 Å for Ag–Se (2.61 to 2.71 Å long, and changing most at 2.71).", "With a least direct gap of only 0.32 eV in r²SCAN+rVV10, the Raman strengths are rough, and in our test a gap of 1.2 eV gave ZnO the wrong strongest line. They grow fast as a gap narrows, so any error in the gap shows in them, and a laser of 2.33 eV that is near the real gap, or above it, gives other strengths, by resonance.", "Polar modes are given at their transverse frequencies, with only the Raman area that is scattered within about 15 cm⁻¹ of those. Their longitudinal and oblique waves scatter at other frequencies, up to 321 cm⁻¹, and are left out of the lines, the total and the shares."]}, "run_times": {"this_property": ["r²SCAN+rVV10 finite-difference Γ-point phonons with their ground state (12 atoms, 120 k-points): 3.8 min on 16 vCPUs (AMD EPYC).", "r²SCAN DFPT permittivity and Born charges with their ground state (12 atoms, 120 k-points, further k-points of its own for the field's response): 4.3 min on 16 vCPUs (Intel Xeon).", "r²SCAN DFPT Raman tensors and χ⁽²⁾ with their ground state (12 atoms, 4×4×4 k-mesh, 392-point k-mesh for the density and further k-points of its own for the field's response): 22 min on 16 vCPUs (AMD EPYC).", "Together these used 8.0 vCPU-hours."]}}